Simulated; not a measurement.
{"formula": "La2WO6", "space_group": "P2_12_12_1", "property": "phonon spectrum", "method": {"name": "harmonic phonons by finite displacements in r²SCAN", "program": "The DFT code for the forces and phonopy 4.13 for the interpolation, with our own scripts for the force constants and sums", "known_error": "In our tests of r²SCAN on insulators without moments, the highest optical frequency at Γ, without any longitudinal shift, was typically 1.3% from the measured one (91 crystals) and the entropy at 298 K 1.2% (62), with nine in ten within about 6 and 4%, but one soft polar mode was 30% too low."}, "notes": ["The force constants are from frozen waves at 8 distinct wavevectors, on a superlattice that is at least 15 Å across.", "The LO–TO splitting is from Born charges and ε∞ found by perturbation theory with r²SCAN.", "The optical frequencies at Γ are without the shift of the longitudinal modes.", "The sums over the modes are given whether or not the crystal survives to each temperature, and leave out anharmonicity and thermal expansion.", "An instability between the calculated wavevectors could be missed, as could a weak one to a uniform strain.", "The Debye temperature is that of a Debye spectrum with the same mean frequency, and can lie far from the usual one, which rests on the sound waves.", "The dispersion's lines are in the reciprocal axes of the conventional cell, and run from Γ up to the wave that doubles the primitive cell. A point with * is interpolated, which is least sure for the lowest branches, and can make a real mode imaginary. At ζ = 0 the longitudinal modes have their shift for that direction. Only the lowest and the highest modes are listed, and … stands for the rest.", "Wavevectors q are in the reciprocal axes of the conventional cell.", "The values leave out spin–orbit coupling.", "The remaining notes are on the crystal's structure and ground state.", "In a wide-gap oxide of Ti, V, Nb, Ta, Mo or W, the gap in r²SCAN is typically 0 to 15% below the measured edge of absorption, by our tests."], "caution": "The crystal's structure or ground state is in some doubt; see the notes after the results.", "values": {"has_imaginary_modes": false, "highest_frequency_cm-1": 884, "optical_frequencies_at_gamma_cm-1": [39, 40, 42, 51, 52, 52, 56, 63, 67, 69, 69, 69, 71, 76, 77, 78, 79, 81, 84, 87, 93, 94, 94, 97, 99, 100, 102, 104, 105, 106, 109, 112, 114, 114, 117, 118, 121, 121, 123, 124, 124, 125, 127, 128, 135, 137, 138, 140, 141, 143, 147, 148, 149, 149, 151, 152, 158, 159, 159, 160, 162, 164, 167, 167, 168, 168, 171, 173, 178, 178, 183, 192, 193, 195, 196, 198, 201, 202, 207, 209, 214, 215, 219, 219, 221, 244, 244, 247, 247, 249, 253, 254, 256, 260, 262, 262, 266, 274, 277, 278, 281, 281, 282, 288, 289, 290, 294, 294, 296, 298, 299, 300, 307, 309, 310, 314, 326, 328, 330, 331, 335, 335, 341, 341, 342, 343, 350, 351, 356, 363, 367, 372, 376, 379, 379, 385, 388, 393, 395, 398, 401, 403, 404, 405, 406, 406, 411, 412, 414, 417, 422, 425, 426, 437, 447, 452, 457, 462, 464, 473, 477, 478, 478, 479, 486, 492, 495, 498, 501, 510, 516, 519, 542, 546, 550, 558, 558, 559, 562, 581, 585, 594, 594, 594, 595, 603, 603, 612, 613, 619, 619, 621, 621, 632, 637, 639, 650, 668, 678, 681, 723, 758, 759, 760, 760, 802, 803, 804, 806, 869, 869, 871, 872], "highest_longitudinal_frequency_at_gamma_cm-1": 884, "frequencies_at_zone_boundary_cm-1": {"q = (0, 1/2, 1/2)": [27, 27, 41, 41, 44, 44, 53, 53, 60, 60, 61, 61, 72, 72, 73, 73, 77, 77, 78, 78, 84, 84, 89, 89, 93, 93, 97, 97, 103, 103, 104, 104, 106, 106, 109, 109, 112, 112, 115, 115, 119, 119, 122, 122, 128, 128, 134, 134, 135, 135, 141, 141, 143, 143, 146, 146, 155, 155, 157, 157, 162, 162, 164, 164, 168, 168, 170, 170, 174, 174, 176, 176, 182, 182, 188, 188, 198, 198, 201, 201, 207, 207, 212, 212, 216, 216, 222, 222, 247, 247, 247, 247, 251, 251, 256, 256, 263, 263, 264, 264, 276, 276, 277, 277, 279, 279, 284, 284, 297, 297, 302, 302, 310, 310, 310, 310, 317, 317, 324, 324, 326, 326, 331, 331, 340, 340, 343, 343, 351, 351, 351, 351, 368, 368, 376, 376, 384, 384, 385, 385, 390, 390, 394, 394, 404, 404, 404, 404, 414, 414, 417, 417, 429, 429, 433, 433, 454, 454, 456, 456, 467, 467, 478, 478, 483, 483, 484, 484, 493, 493, 494, 494, 517, 517, 527, 527, 554, 554, 562, 562, 566, 566, 576, 576, 594, 594, 598, 598, 604, 604, 615, 615, 619, 619, 631, 631, 637, 637, 652, 652, 699, 699, 706, 706, 759, 759, 761, 761, 802, 802, 805, 805, 869, 869, 872, 872], "q = (0, 0, 1/2)": [27, 27, 32, 32, 41, 41, 52, 52, 61, 61, 63, 63, 70, 70, 74, 74, 76, 76, 78, 78, 80, 80, 88, 88, 91, 91, 95, 95, 99, 99, 104, 104, 109, 109, 113, 113, 115, 115, 117, 117, 119, 119, 123, 123, 126, 126, 132, 132, 135, 135, 143, 143, 145, 145, 151, 151, 153, 153, 155, 155, 160, 160, 162, 162, 167, 167, 170, 170, 172, 172, 176, 176, 179, 179, 191, 191, 195, 195, 202, 202, 208, 208, 208, 208, 217, 217, 224, 224, 246, 246, 247, 247, 251, 251, 257, 257, 260, 260, 270, 270, 272, 272, 279, 279, 283, 283, 285, 285, 292, 292, 299, 299, 303, 303, 308, 308, 316, 316, 321, 321, 330, 330, 332, 332, 341, 341, 348, 348, 350, 350, 352, 352, 365, 365, 377, 377, 385, 385, 386, 386, 397, 397, 403, 403, 404, 404, 404, 404, 413, 413, 415, 415, 419, 419, 433, 433, 451, 451, 462, 462, 463, 463, 472, 472, 478, 478, 482, 482, 496, 496, 502, 502, 512, 512, 536, 536, 552, 552, 560, 560, 566, 566, 580, 580, 594, 594, 598, 598, 606, 606, 617, 617, 619, 619, 632, 632, 637, 637, 645, 645, 689, 689, 708, 708, 759, 759, 764, 764, 802, 802, 805, 805, 870, 870, 872, 872], "q = (0, 1/2, 0)": [28, 28, 35, 35, 41, 41, 52, 52, 58, 58, 63, 63, 68, 68, 75, 75, 76, 76, 82, 82, 84, 84, 90, 90, 92, 92, 96, 96, 100, 100, 104, 104, 107, 107, 109, 109, 116, 116, 119, 119, 123, 123, 126, 126, 131, 131, 134, 134, 137, 137, 140, 140, 144, 144, 146, 146, 152, 152, 158, 158, 159, 159, 163, 163, 167, 167, 168, 168, 170, 170, 181, 181, 186, 186, 187, 187, 196, 196, 201, 201, 206, 206, 214, 214, 218, 218, 220, 220, 245, 245, 247, 247, 251, 251, 254, 254, 258, 258, 271, 271, 275, 275, 280, 280, 285, 285, 290, 290, 294, 294, 296, 296, 307, 307, 308, 308, 316, 316, 321, 321, 330, 330, 334, 334, 338, 338, 341, 341, 348, 348, 353, 353, 368, 368, 377, 377, 380, 380, 388, 388, 389, 389, 397, 397, 402, 402, 409, 409, 412, 412, 417, 417, 429, 429, 435, 435, 448, 448, 460, 460, 467, 467, 472, 472, 484, 484, 489, 489, 491, 491, 498, 498, 515, 515, 536, 536, 548, 548, 555, 555, 572, 572, 576, 576, 592, 592, 597, 597, 607, 607, 613, 613, 618, 618, 628, 628, 639, 639, 664, 664, 678, 678, 723, 723, 759, 759, 760, 760, 802, 802, 805, 805, 869, 869, 872, 872], "q = (1/2, 1/2, 0)": [40, 40, 44, 44, 55, 55, 57, 57, 65, 65, 69, 69, 76, 76, 79, 79, 86, 86, 86, 86, 89, 89, 89, 89, 94, 94, 94, 94, 98, 98, 100, 100, 109, 109, 111, 111, 114, 114, 118, 118, 121, 121, 125, 125, 132, 132, 133, 133, 137, 137, 145, 145, 150, 150, 150, 150, 153, 153, 153, 153, 158, 158, 161, 161, 166, 166, 172, 172, 173, 173, 179, 179, 188, 188, 192, 192, 196, 196, 202, 202, 205, 205, 214, 214, 230, 230, 231, 231, 240, 240, 246, 246, 251, 251, 252, 252, 262, 262, 264, 264, 273, 273, 278, 278, 286, 286, 290, 290, 295, 295, 298, 298, 307, 307, 310, 310, 316, 316, 320, 320, 329, 329, 332, 332, 342, 342, 342, 342, 354, 354, 355, 355, 368, 368, 372, 372, 383, 383, 386, 386, 390, 390, 391, 391, 404, 404, 406, 406, 416, 416, 427, 427, 430, 430, 434, 434, 446, 446, 454, 454, 461, 461, 468, 468, 487, 487, 489, 489, 496, 496, 507, 507, 513, 513, 516, 516, 555, 555, 555, 555, 565, 565, 567, 567, 593, 593, 603, 603, 612, 612, 616, 616, 623, 623, 627, 627, 640, 640, 643, 643, 685, 685, 711, 711, 762, 762, 764, 764, 804, 804, 804, 804, 876, 876, 876, 876], "q = (1/2, 0, 1/2)": [41, 41, 50, 50, 55, 55, 60, 60, 64, 64, 69, 69, 75, 75, 78, 78, 80, 80, 80, 80, 86, 86, 92, 92, 93, 93, 99, 99, 100, 100, 105, 105, 106, 106, 108, 108, 114, 114, 119, 119, 121, 121, 123, 123, 128, 128, 129, 129, 138, 138, 145, 145, 148, 148, 149, 149, 153, 153, 158, 158, 160, 160, 166, 166, 170, 170, 171, 171, 173, 173, 175, 175, 188, 188, 195, 195, 200, 200, 203, 203, 206, 206, 207, 207, 229, 229, 231, 231, 240, 240, 245, 245, 251, 251, 255, 255, 257, 257, 262, 262, 274, 274, 280, 280, 283, 283, 287, 287, 297, 297, 298, 298, 308, 308, 310, 310, 318, 318, 323, 323, 330, 330, 331, 331, 338, 338, 343, 343, 349, 349, 360, 360, 369, 369, 376, 376, 379, 379, 385, 385, 394, 394, 395, 395, 405, 405, 408, 408, 413, 413, 417, 417, 429, 429, 434, 434, 451, 451, 451, 451, 457, 457, 469, 469, 481, 481, 487, 487, 498, 498, 501, 501, 510, 510, 528, 528, 552, 552, 554, 554, 564, 564, 580, 580, 594, 594, 600, 600, 607, 607, 618, 618, 619, 619, 625, 625, 638, 638, 650, 650, 689, 689, 701, 701, 764, 764, 765, 765, 803, 803, 806, 806, 875, 875, 878, 878], "q = (1/2, 0, 0)": [42, 42, 50, 50, 52, 52, 57, 57, 63, 63, 70, 70, 77, 77, 78, 78, 80, 80, 84, 84, 86, 86, 89, 89, 92, 92, 96, 96, 101, 101, 104, 104, 107, 107, 109, 109, 114, 114, 118, 118, 122, 122, 123, 123, 125, 125, 131, 131, 142, 142, 145, 145, 148, 148, 153, 153, 155, 155, 157, 157, 159, 159, 163, 163, 166, 166, 170, 170, 176, 176, 178, 178, 188, 188, 194, 194, 198, 198, 200, 200, 207, 207, 209, 209, 230, 230, 233, 233, 239, 239, 246, 246, 249, 249, 254, 254, 258, 258, 260, 260, 275, 275, 281, 281, 285, 285, 291, 291, 292, 292, 299, 299, 308, 308, 313, 313, 318, 318, 320, 320, 326, 326, 331, 331, 336, 336, 345, 345, 353, 353, 359, 359, 365, 365, 377, 377, 381, 381, 388, 388, 395, 395, 397, 397, 401, 401, 404, 404, 411, 411, 423, 423, 430, 430, 436, 436, 441, 441, 452, 452, 460, 460, 473, 473, 478, 478, 488, 488, 495, 495, 502, 502, 511, 511, 529, 529, 551, 551, 558, 558, 564, 564, 577, 577, 595, 595, 597, 597, 610, 610, 615, 615, 620, 620, 630, 630, 639, 639, 648, 648, 678, 678, 709, 709, 763, 763, 766, 766, 803, 803, 806, 806, 875, 875, 879, 879], "q = (1/2, 1/2, 1/2)": [44, 44, 44, 44, 57, 57, 57, 57, 68, 68, 68, 68, 76, 76, 76, 76, 84, 84, 84, 84, 88, 88, 88, 88, 94, 94, 94, 94, 100, 100, 100, 100, 112, 112, 112, 112, 117, 117, 117, 117, 124, 124, 124, 124, 130, 130, 130, 130, 141, 141, 141, 141, 147, 147, 147, 147, 156, 156, 156, 156, 161, 161, 161, 161, 168, 168, 168, 168, 175, 175, 175, 175, 190, 190, 190, 190, 200, 200, 200, 200, 210, 210, 210, 210, 230, 230, 230, 230, 243, 243, 243, 243, 254, 254, 254, 254, 263, 263, 263, 263, 274, 274, 274, 274, 286, 286, 286, 286, 297, 297, 297, 297, 308, 308, 308, 308, 319, 319, 319, 319, 333, 333, 333, 333, 340, 340, 340, 340, 354, 354, 354, 354, 371, 371, 371, 371, 382, 382, 382, 382, 391, 391, 391, 391, 406, 406, 406, 406, 421, 421, 421, 421, 432, 432, 432, 432, 449, 449, 449, 449, 466, 466, 466, 466, 487, 487, 487, 487, 501, 501, 501, 501, 514, 514, 514, 514, 556, 556, 556, 556, 566, 566, 566, 566, 598, 598, 598, 598, 614, 614, 614, 614, 623, 623, 623, 623, 642, 642, 642, 642, 700, 700, 700, 700, 763, 763, 763, 763, 804, 804, 804, 804, 876, 876, 876, 876]}, "dispersion_cm-1": {"(ζ, 0, 0)": {"ζ = 0": [0, 0, 0, 39, 41, 42, 51, 52, 52, 56, 63, 67, 69, 69, 69, 71, 76, 77, "…", 807, 869, 869, 871, 884], "ζ = 1/4*": [28, 29, 38, 43, 46, 52, 53, 58, 58, 65, 66, 69, 70, 72, 72, 75, "…", 807, 871, 872, 874, 883], "ζ = 1/2": [42, 42, 50, 50, 52, 52, 57, 57, 63, 63, 70, 70, 77, 77, 78, 78, 80, 80, 84, 84, 86, 86, 89, 89, 93, 93, 96, 96, 101, 101, "…", 766, 766, 803, 803, 806, 806, 875, 875, 879, 879]}, "(0, ζ, 0)": {"ζ = 0": [0, 0, 0, 39, 41, 42, 51, 52, 56, 61, 63, 67, 69, 69, 70, 71, 76, "…", 806, 869, 869, 871, 872], "ζ = 1/4*": [15, 19, 32, 37, 41, 43, 49, 51, 54, 62, 62, 63, 67, 69, 71, "…", 806, 869, 869, 871, 872], "ζ = 1/2": [28, 28, 35, 35, 41, 41, 52, 52, 58, 58, 63, 63, 68, 68, 75, 75, 76, 76, 82, 82, 84, 84, 90, 90, 92, 92, 96, 96, 100, 100, "…", 760, 760, 802, 802, 805, 805, 869, 869, 872, 872]}, "(0, 0, ζ)": {"ζ = 0": [0, 0, 0, 40, 41, 42, 51, 52, 52, 56, 63, 67, 69, 69, 69, 71, 76, 77, "…", 806, 869, 871, 871, 872], "ζ = 1/4*": [15, 17, 34, 35, 40, 43, 45, 52, 55, 56, 64, 67, 68, 69, 70, "…", 806, 869, 871, 872, 872], "ζ = 1/2": [27, 27, 32, 32, 41, 41, 52, 52, 61, 61, 63, 63, 70, 70, 74, 74, 76, 76, 78, 78, 80, 80, 88, 88, 91, 91, 95, 95, 99, 99, "…", 764, 764, 802, 802, 805, 805, 870, 870, 872, 872]}}, "density_of_states": {"bin_width_cm-1": 50, "percent_of_modes": [2, 11, 12, 10, 7, 9, 8, 7, 6, 6, 3, 5, 5, 1, 1, 2, 2, 2]}, "mean_frequency_cm-1": 327, "mean_frequency_by_element_cm-1": {"La": 129, "W": 190, "O": 416}, "debye_temperature_of_the_mean_frequency_K": 628, "widest_gap_cm-1": 62, "branch_groups": [{"branches": 204, "range_cm-1": [0, 723], "kinetic_energy_percent": {"O": 65, "La": 24, "W": 12}}, {"branches": 4, "range_cm-1": [758, 772], "kinetic_energy_percent": {"O": 94}}, {"branches": 4, "range_cm-1": [802, 807], "kinetic_energy_percent": {"O": 99}}, {"branches": 4, "range_cm-1": [869, 884], "kinetic_energy_percent": {"O": 96}}], "zero_point_energy_meV_per_atom": 60.9, "vibrational_free_energy_meV_per_atom": {"50 K": 60, "100 K": 58, "200 K": 46, "298 K": 27, "600 K": -71, "1000 K": -256}, "vibrational_entropy_J_per_K_mol_atoms": {"50 K": 2.3, "100 K": 6.8, "200 K": 15.7, "298 K": 22.9, "600 K": 38.1, "1000 K": 50.3}, "isochoric_heat_capacity_J_per_K_mol_atoms": {"50 K": 4.2, "100 K": 9.4, "200 K": 16.2, "298 K": 19.7, "600 K": 23.3, "1000 K": 24.3}, "isochoric_specific_heat_at_298_K_J_per_g_K": 0.318, "mean_on_site_force_constant_N_per_m": {"La": 182, "W": 650, "O": 198}, "rms_displacement_along_one_axis_at_298_K_Å": {"La": 0.086, "W": 0.066, "O": 0.097}, "rms_displacement_along_one_axis_at_0_K_Å": {"La": 0.035, "W": 0.028, "O": 0.059}, "rms_displacement_by_axis_at_298_K_Å": {"La": {"a": 0.08, "b": 0.097, "c": 0.08}, "W": {"a": 0.067, "b": 0.067, "c": 0.063}, "O": {"a": 0.093, "b": 0.107, "c": 0.09}}}, "measured": ["Measured on La2WO6 (phase not stated): standard entropy 192 J/(mol K), or 21.3 J/(K·mol of atoms).", "Measured on La2WO6 (phase not stated): standard entropy 192 J/(mol K)."], "structure": {"cell": {"a": 7.517, "b": 10.39, "c": 12.809}, "sites": [["La", "4a", 0.02, 0.2229, 0.4131], ["La", "4a", 0.0676, 0.0844, 0.9154], ["La", "4a", 0.2367, 0.0476, 0.1739], ["La", "4a", 0.2387, 0.5544, 0.3657], ["W", "4a", 0.0353, 0.3778, 0.1308], ["W", "4a", 0.051, 0.7287, 0.819], ["O", "4a", 0.0011, 0.2928, 0.8162], ["O", "4a", 0.0227, 0.5576, 0.7701], ["O", "4a", 0.0256, 0.2033, 0.081], ["O", "4a", 0.0286, 0.9433, 0.0704], ["O", "4a", 0.0496, 0.5451, 0.2069], ["O", "4a", 0.0986, 0.9474, 0.4814], ["O", "4a", 0.1514, 0.2485, 0.6107], ["O", "4a", 0.1746, 0.6571, 0.9351], ["O", "4a", 0.1747, 0.3042, 0.2485], ["O", "4a", 0.1768, 0.8821, 0.8505], ["O", "4a", 0.1788, 0.8518, 0.2943], ["O", "4a", 0.2509, 0.5897, 0.5556]], "relaxed_in": "r²SCAN", "starting_structure": "a calculated one from the Materials Project"}, "ground_state": {"method": "r²SCAN", "program": "dft", "energy_above_hull_meV_per_atom": 7, "magnetic_order": "none"}, "notes_on_the_results": {"notes": ["The zone's boundary is listed only where a wave doubles the cell. The softest mode there has 64% of its kinetic energy on La, 20% on O and 16% on W.", "The remaining notes are on the crystal's structure and ground state.", "The crystal lies 7 meV per atom above another structure of this formula, one from the Materials Project in space group P2_12_12_1 too but with its atoms arranged differently."]}, "run_times": {"this_property": ["r²SCAN single point, 488 runs: from 22 s (72 atoms, 16 k-points) to 3.4 min (144 atoms, 8 k-points) on 16 vCPUs, summing to 9.9 h.", "r²SCAN DFPT permittivity and Born charges with their ground state (72 atoms, 12 k-points, further k-points of its own for the field's response): 7 s on one H100 GPU.", "phonopy, phonon spectrum and thermal properties from given force constants (72 atoms): 44 s on 4 vCPUs (Intel Xeon).", "phonopy, phonon density of states from given force constants (72 atoms): 4 s on 4 vCPUs (AMD EPYC).", "phonopy, phonon dispersion from given force constants (72 atoms): 4 s on 4 vCPUs (AMD EPYC).", "Together these used 158 vCPU-hours and 7 s of an H100."]}}